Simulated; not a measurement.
{"formula": "CsPN2", "space_group": "C2/c", "property": "effective masses", "method": {"name": "r²SCAN without spin–orbit coupling or phonons, as the bare bands' conductivity masses, averaged over each edge's carriers at 300 K", "program": "The DFT code and BoltzTraP2 26.3.1", "known_error": "In our tests against HSE06 with spin–orbit coupling, r²SCAN's mean masses were 8% off for the electrons of 12 semiconductors and 13% off for the holes of nine, which were mostly too light."}, "notes": ["A carrier's mass is the harmonic mean over directions.", "The distance to the next band is the least at one k-point, among the states within 0.1 eV of the edge.", "Values are capped at 50 mₑ. A heavier mass is only rough, and the interpolation's noise can make it far too light.", "Coordinates of k are in the reciprocal axes of the conventional cell.", "The remaining notes are on the crystal's structure and ground state.", "The gap in r²SCAN is typically 20 to 30% too narrow, by our tests."], "structure": {"cell": {"a": 6.617, "b": 11.176, "c": 4.541, "beta": 109.17}, "sites": [["Cs", "4e", 0, 0.1555, 0.25], ["P", "4e", 0, 0.5011, 0.25], ["N", "8f", 0.1391, 0.4239, 0.0682]], "relaxed_in": "r²SCAN", "starting_structure": "a calculated one from the Open Quantum Materials Database"}, "values": {"electron_mass_mₑ": 0.45, "electron_masses_by_direction_mₑ": {"normal to the ab plane": 0.38, "along a": 0.47, "along b": 0.54}, "electron_density_of_states_mass_mₑ": 0.48, "effective_density_of_conduction_states_at_300_K_per_cm3": 8.4e+18, "conduction_bottom_at": "Γ", "distance_to_the_next_conduction_band_eV": 0.41, "hole_mass_mₑ": 2.2, "hole_masses_by_direction_mₑ": {"along c": 0.81, "normal to the bc plane": 6.6, "along b": "over 50"}, "hole_density_of_states_mass_mₑ": 6.0, "effective_density_of_valence_states_at_300_K_per_cm3": 3.7e+20, "valence_top_at": "near k = (0, 0.54, 0)", "distance_to_the_next_valence_band_eV": 1.28}, "ground_state": {"method": "r²SCAN", "program": "dft", "energy_above_hull_meV_per_atom": 0, "magnetic_order": "none"}, "notes_on_the_results": {"notes": ["The valence band comes within 0.02 eV of its top at Γ too.", "Holes, whose edge lies at a point near k = (0, 0.54, 0): 0.81 mₑ along c, 6.62 normal to the bc plane and 460 along b, with a harmonic mean of 2.15. Their band comes within 0.02 eV of that edge at Γ, where the gap counts as direct. Their density-of-states mass, with all bands and valleys, is 6.02 mₑ. At the edge's own wavevector, the next band lies 1.40 eV lower. Among the states within 0.1 eV of the edge, that vertical distance falls to about 1.28 eV."]}, "run_times": {"this_property": ["r²SCAN single point with band energies, 2 runs (8 atoms, 60 k-points): 3 s (bands at 1 k-point) and 5 s (bands at 110 k-points) on 4 vCPUs (AMD EPYC).", "r²SCAN single point with band energies, 4 runs (8 atoms, 60 k-points): from 6 s (bands at 287 k-points) to 8 s (bands at 320 k-points) on 16 vCPUs (AMD EPYC), summing to 27 s.", "BoltzTraP2, band interpolation and Boltzmann transport (8 atoms, 3 bands, 625 irreducible k-points): 6 s on 4 vCPUs (Intel Xeon).", "Together these used 8.1 vCPU-minutes."]}}